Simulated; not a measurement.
{"formula": "AlAs", "space_group": "P6_3mc", "property": "point defect", "of": {"defect": "Se on As's site"}, "method": {"name": "r²SCAN supercell at one k-point, searched from several starting structures in PBEsol, corrected for its size, and set against HSE06's band edges", "program": "VASP 6.6.1, with our DFT code for the band edges and the permittivity, and pydefect 0.10.1 for the correction"}, "notes": ["Charges from +1 to −1 were calculated, in a supercell of 48 atoms whose images lie 10.4 Å apart. There, at one mean-value k-point, away from Γ, VASP relaxed twelve defect structures with PBEsol, and then, with r²SCAN, the best at each charge that the defect held. A relaxation stops, often at its first step in the second functional, once it is predicted to gain under 4 meV more in the first or 8 meV in the second, and that gain is counted. One that runs out of steps may have up to 50 meV left. The size correction (after Kumagai and Oba) uses a static permittivity of 10.0 to 10.7 by axis.", "Only the nearest neighbours are listed, so longer bonds may be left out.", "The remaining notes are on the crystal's structure and ground state.", "The gap in r²SCAN is typically 20 to 30% too narrow, by our tests."], "caution": "Some of these results are doubtful; see the notes after them.", "structure": {"cell": {"a": 4.007, "c": 6.586}, "sites": [["Al", "2b", "1/3", "2/3", 0], ["As", "2b", "1/3", "2/3", 0.3744]], "relaxed_in": "r²SCAN", "starting_structure": "a calculated one from the Alexandria database"}, "values": {"host_band_gap_eV": 2.39, "stable_charges": [1, -1], "further_charges_may_be_stable": true, "transition_levels": [{"charges": "+1/-1", "above_valence_band_eV": 2.27, "below_conduction_band_eV": 0.12}], "formation_energy_with_fermi_level_at_valence_band_top_eV": {"+1": -0.86, "-1": 3.68}, "formation_energy_with_fermi_level_in_mid_gap_eV": 0.33, "growth_for_these_energies": {"favours_the_defect": "most", "chemical_potentials_from_elements_at_0_K_eV": {"Se": -1.68, "As": -1.24}, "in_equilibrium_with": ["elemental Al", "solid Al₇Se₁₀ (structure by analogy)"]}}, "ground_state": {"method": "r²SCAN", "program": "our DFT code", "energy_above_hull_meV_per_atom": 6, "magnetic_order": "none"}, "notes_on_the_results": {"notes": ["Aligned by the mean electrostatic potential, HSE06's valence-band top lies 0.22 eV below r²SCAN's, and its conduction-band bottom 0.05 eV above r²SCAN's, whose gap is 2.12 eV with the supercell's settings. Unless it is said below, a deep level stays put while those edges move, so its depth changes by that edge's shift.", "The level (+1/−1) takes more than one electron at once, but there the charge 0 lies 0.08 eV higher by a hydrogen-like estimate, so near that a negative U isn't shown.", "At a charge of +1, it has 4 Al at 2.55 Å, where As had 4 Al at 2.46 Å. At a charge of −1, it has 3 Al at 2.46 Å, where As had 4 Al at 2.46 Å (of which 1 Al is now 3.85 Å away), and one Al atom has moved 1.4 Å away from the defect's site.", "With the Fermi level less than 0.86 eV above the valence-band top its energy is below zero, so it would form until it had pushed the Fermi level back.", "The remaining notes are on the crystal's structure and ground state.", "The crystal lies 6 meV per atom above another structure of this formula, a measured one (COD 1540257) in space group F-43m."], "on_the_method": {"known_error": "Twenty donors' levels were 0.15 eV from measured ones on average, but the seven deeper than 0.1 eV were 0.4 off and the worst 1.4; formation energies were 0.5 eV off for Schottky and Frenkel pairs, nearly all in halides, and a like calculation of neutral oxygen vacancies was 0.8 eV off."}}, "run_times": {"this_property": ["Our DFT code, r²SCAN single point (4 atoms, 144 k-points): 5 s on 4 vCPUs (Intel Xeon).", "Our DFT code, HSE06 single point with band energies (4 atoms, 144 k-points, bands at 1 k-point): 11 s on 16 vCPUs (Intel Xeon).", "Our DFT code, r²SCAN single point with band energies (4 atoms, 245 k-points, bands at 4 k-points): 6 s on 4 vCPUs (Intel Xeon).", "Our DFT code, r²SCAN DFPT Γ-point phonons, permittivity and Born charges with their ground state (4 atoms, 196 k-points, 600-point k-mesh for the density and further k-points of its own for the field's response): 38 s on 4 vCPUs (AMD EPYC).", "pydefect, finite-size charge corrections, 11 runs: 2 to 4 s each on 4 vCPUs (Intel Xeon), summing to 38 s.", "Its runs, timed or not, include those on the perfect crystal, and any on an element, but not those behind its hull of competing phases."]}}